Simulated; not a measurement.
{"formula": "C4H10Cl2GaN", "space_group": "P2_1/c", "property": "relaxed structure and formation energy", "method": {"name": "r²SCAN+rVV10", "program": "dft", "known_error": "On molecular and organic crystals with hydrogen in our tests, none with a Hubbard U, it put 14 formation energies 0.1 eV per atom below their measured enthalpies, and made volumes 5% too small, on average. Its competing phases and elements may have used any of our builds. Put on one zero, their energies agreed within 0.13 meV per atom in nine of ten, but about one magnetic run in fifty ended in another state."}, "notes": ["The hull is built from a list of measured and predicted phases of these elements, in the same method. Most of those were relaxed by a learned potential and then loosely by DFT, which in a few left the potential's cell as it was.", "The formation energy leaves out zero-point energy, which matters with so much hydrogen, and in our tests those of compounds rich in N–H bonds lay 0.06 to 0.19 eV per atom below their measured enthalpies.", "The cohesive energy is relative to free atoms, and not to free molecules.", "An organic compound can lie far above the hull and still keep, since its bonds change only over high barriers.", "The groups are judged by their atoms' distances, and leave out bonds to metals.", "A label such as H1 counts that element's sites, in the structure's order.", "The formation energy is relative to N₂ molecules, H₂ molecules, α-Ga, graphite and Cl₂ molecules.", "Our list of phases has no other structure of this formula, so none was compared.", "In a crystal of molecules, the gap in r²SCAN+rVV10 was typically 35 to 45% narrower than by G₀W₀ in our tests."], "structure": {"cell": {"a": 6.391, "b": 11.619, "c": 11.663, "beta": 116.07}, "sites": [["N", "4e", 0.1912, 0.0193, 0.1124], ["H", "4e", 0.0262, 0.5274, 0.2269], ["H", "4e", 0.0381, 0.6171, 0.7491], ["H", "4e", 0.1926, 0.5502, 0.8983], ["H", "4e", 0.2442, 0.1902, 0.2775], ["H", "4e", 0.32, 0.0553, 0.0941], ["H", "4e", 0.3764, 0.0495, 0.7389], ["H", "4e", 0.4101, 0.0822, 0.6001], ["H", "4e", 0.4362, 0.6629, 0.7602], ["H", "4e", 0.4557, 0.1244, 0.4159], ["H", "4e", 0.5231, 0.155, 0.288], ["Ga", "4e", 0.0865, 0.6124, 0.4932], ["C", "4e", 0.1128, 0.5355, 0.7954], ["C", "4e", 0.2962, 0.0079, 0.2558], ["C", "4e", 0.3845, 0.1265, 0.3121], ["C", "4e", 0.4984, 0.5766, 0.7961], ["Cl", "4e", 0.017, 0.2309, 0.4473], ["Cl", "4e", 0.345, 0.6501, 0.425]], "relaxed_in": "r²SCAN+rVV10", "before_relaxation": {"source": "a measured one from the Crystallography Open Database", "space_group": "P2_1/c", "cell": {"a": 6.467, "b": 11.86, "c": 11.907, "beta": 116.29}, "sites": [["N", "4e", 0.1879, 0.018, 0.111], ["H", "4e", 0.0163, 0.5147, 0.2352], ["H", "4e", 0.055, 0.6115, 0.7498], ["H", "4e", 0.1816, 0.5484, 0.8818], ["H", "4e", 0.2456, 0.1744, 0.2826], ["H", "4e", 0.3056, 0.0503, 0.0972], ["H", "4e", 0.3901, 0.0452, 0.7324], ["H", "4e", 0.4326, 0.0838, 0.6155], ["H", "4e", 0.441, 0.6485, 0.7535], ["H", "4e", 0.4532, 0.1172, 0.4005], ["H", "4e", 0.4869, 0.1513, 0.2796], ["Ga", "4e", 0.0848, 0.6104, 0.4926], ["C", "4e", 0.1121, 0.5387, 0.7906], ["C", "4e", 0.2926, 0.0065, 0.2528], ["C", "4e", 0.3771, 0.1227, 0.3089], ["C", "4e", 0.4959, 0.5751, 0.7932], ["Cl", "4e", 0.0191, 0.2366, 0.451], ["Cl", "4e", 0.3389, 0.6457, 0.4258]]}}, "values": {"formation_energy_eV_per_atom": -0.419, "energy_above_hull_meV_per_atom": 52, "cohesive_energy_eV_per_atom": 4.01, "band_gap_eV": 5.18, "gap_is_direct": true, "least_direct_gap_eV": 5.18, "density_g_per_cm3": 1.82, "volume_Å3_per_atom": 10.81, "magnetic_order": "none", "covalent_groups_of_non_metals_per_formula_unit": {"C4H10N": 1}, "dimensions_of_bonding": 0, "is_polar": false, "nearest_neighbours_Å": {"N–H": 1.03, "H–C": 1.09, "N–C": 1.51, "N–Ga": 1.98, "Ga–Cl": 2.15}, "neighbours": {"N": "1 H at 1.03 Å, 1 C at 1.51 Å and 2 Ga at 1.98 Å", "H1, H2, H3, H4, H6, H7, H8, H9 and H10": "1 C at 1.09 Å", "H5": "1 N at 1.03 Å, facing 1 Cl at 2.50 Å (N–H···Cl 174°)", "Ga": "2 N at 1.98 Å and 2 Cl at 2.15 and 2.17 Å [GaN₂Cl₂, with angles of 87, 110, 119 and 120°]", "C1, C3 and C4": "3 H at 1.09 Å and 1 C at 1.52 Å", "C2": "1 N at 1.51 Å and 3 C at 1.52 Å", "Cl1 and Cl2": "1 Ga at 2.15 to 2.17 Å"}, "shortest_distances_of_other_pairs_Å": {"Ga–Ga": 2.87}, "lowest_mixture_of_other_formulas": [{"formula": "CH4", "space_group": "I-43m", "share_of_atoms": 0.556, "formation_energy_eV_per_atom": -0.258, "structure_is_from": "the Materials Project"}, {"formula": "Ga(NH3)Cl3", "space_group": "Pbca", "share_of_atoms": 0.296, "formation_energy_eV_per_atom": -1.016, "structure_is_by_analogy": true}, {"formula": "C", "share_of_atoms": 0.111}, {"formula": "GaN", "space_group": "P6_3mc", "share_of_atoms": 0.037, "formation_energy_eV_per_atom": -0.713, "structure_is_from": "the Materials Project"}], "energy_above_that_mixture_meV_per_atom": 52}, "measured": ["Measured at 173 K: a = 6.467 Å, b = 11.860 Å, c = 11.907 Å and β = 116.29° (Inorganic Chemistry, 2003; COD 4313358). The relaxed volume is 5.0% smaller. In the measured cell, the relaxed fractional coordinates put every atom but H within 0.08 Å of its measured place, and every H within 0.22 Å. A measured place of H is often rough, above all where it was found with X-rays, which hardly see H and put it too near the atom that it is bonded to."], "notes_on_the_results": {"notes": ["DFT reaches this structure both by itself and after a learned potential has taken the relaxation's first steps. No distortion of lower symmetry was looked for, except any that an order of spins or orbitals brings, so the crystal may be unstable against one.", "Through its 2 N and 2 Cl, Ga shares an edge with 1 Ga. That count leaves out C.", "The strongest bonds, judged by their lengths, form separate Ga₂C₈N₂H₂₀Cl₄ groups, and the shortest contact between those is H–H at 2.23 Å. Between atoms other than H it is N–Cl at 3.52 Å.", "No moments survive from a start with parallel spins.", "The band gap is direct, at Γ."]}, "run_times": {"relaxation_and_ground_state": ["The learned potential PET-MAD, first guess at the structure, which DFT may not use (72 atoms): 33 s on 4 vCPUs (Intel Xeon).", "r²SCAN+rVV10 single point, 2 runs (72 atoms, 12 k-points, spin-polarised): 11 to 21 s each on 16 vCPUs.", "r²SCAN+rVV10 relaxation, 3 runs (72 atoms): from 27 s (12 k-points, 8 steps) to 47 s (60 k-points, 2 steps) on 16 vCPUs (Intel Xeon), summing to 1.9 min.", "r²SCAN+rVV10 single point with band energies, 2 runs (72 atoms, 12 k-points): 20 s (bands at 11 k-points) and 42 s (bands at 48 k-points) on 16 vCPUs (Intel Xeon).", "Together these used 58 vCPU-minutes."]}}